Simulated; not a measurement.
{"formula": "K2YUS4", "space_group": "P2/m", "property": "band gap", "method": {"name": "HSE06, without phonons or spin–orbit coupling", "program": "dft", "known_error": "We have no test on such magnets, and in our tests on four magnetic dioxides of actinides HSE06 missed the measured gap by 0.3 eV on average."}, "notes": ["HSE06 with spin–orbit coupling isn't set up here for magnets.", "Spin–orbit coupling, which is left out, splits a partly filled f shell, and may change this gap markedly.", "The remaining notes are on the crystal's structure and ground state.", "A partly filled 5f shell has several states in r²SCAN, and a calculation can end in one that is up to 0.1 eV per atom above the lowest, with another gap and another ranking of the magnetic orders.", "The ground state's moments on uranium are the spins alone, without the orbital moments that spin–orbit coupling brings. The real moments on uranium, and their order, may be quite different, or they may vanish.", "r²SCAN puts the filled 5f levels of uranium too high and the empty ones too low, which can close a gap, and then makes its magnetic order unreliable.", "r²SCAN+rVV10 can give a metal moments that are too large, or that the real one lacks, and can choose the wrong order."], "caution": "The crystal's structure or ground state is in some doubt; see the notes after the results.", "structure": {"cell": {"a": 7.083, "b": 4.057, "c": 7.64, "beta": 107.84}, "sites": [["K", "1a", 0, 0, 0], ["K", "1e", 0.5, 0.5, 0], ["Y", "1f", 0, 0.5, 0.5], ["U", "1g", 0.5, 0, 0.5], ["S", "2m", 0.2308, 0, 0.7059], ["S", "2n", 0.2586, 0.5, 0.2924]], "relaxed_in": "r²SCAN+rVV10", "starting_structure": "a calculated one from the Alexandria database"}, "values": {"band_gap_eV": 0.68, "gap_type": "direct", "valence_top_at": "Γ", "conduction_bottom_at": "Γ", "least_direct_gap_eV": 0.68, "band_gap_with_spin_orbit_eV": null}, "ground_state": {"method": "r²SCAN+rVV10", "program": "dft", "energy_above_hull_meV_per_atom": 8, "band_gap_eV": 0.0, "band_gap_with_spin_orbit_eV": 0.0, "magnetic_order": "ferromagnetic", "kind_of_order_is_decided_in_this_method": false}, "notes_on_the_results": {"notes": ["Both edges belong to the majority spin.", "The structure was relaxed as a metal's, since r²SCAN+rVV10 leaves it no gap.", "The remaining notes are on the crystal's structure and ground state.", "The magnetic order is undecided, since the lowest states are too close to rank with confidence."]}, "run_times": {"this_property": ["HSE06 single point with band energies, 3 runs (8 atoms, 80 k-points, spin-polarised): from 19 min (bands at 11 k-points) to 26 min (bands at 5 k-points) on 16 vCPUs (Intel Xeon), summing to 66 min.", "PBEsol+U single point, 2 runs (8 atoms, 12 k-points, spin-polarised): 8 to 82 s each on 4 vCPUs (Intel Xeon).", "PBEsol+U search for the lowest filling of the orbitals (8 atoms, 12 k-points, spin-polarised, light settings): 76 s on 4 vCPUs (Intel Xeon).", "Together these used 18 vCPU-hours."]}}